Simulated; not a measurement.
{"material": "amorphous Zr₀.₆Sm₀.₄O₁.₈ on 4H-SiC", "family": "amorphous insulators on GaN and silicon carbide", "design": {"channel": "4H-SiC", "host": "Zr", "guest": "Sm", "share": 0.4, "nitrogen": 0}, "what": "one periodic stack of amorphous Zr₀.₆Sm₀.₄O₁.₈ and 4H-SiC(0001), with two interfaces", "formula": "Sm14Zr21C120H24O75Si120", "method": "Quenched from the melt with the learned potential PET-MAD, and partly relaxed in r²SCAN (our DFT code) with the channel's inner planes held. The barriers use this stack's line-up, HSE06 edges for the channel, and dielectric-dependent PBE0 edges for the vibrating glass. The channel is two mirrored halves, whose backs are capped with hydrogen and face each other across a gap.", "check_against_measurements": {"summary": "Barriers for holes were compared with 18 photoemission values from three groups, mostly of simple oxides on GaN. A change of insulator within one group's values was 0.63 eV off, against 1.03 eV for predicting no change, but among the metal oxides alone it was hardly better than predicting no change. Barriers for electrons failed the same check (1.6 eV off, no better than no change), and oxynitrides, the interface's own dipole and the other properties are unchecked.", "properties": {"barrier for holes": {"bar": "missed, with an error in a change of 0.63 eV, where 0.5 was allowed and predicting no change gives 1.03", "least_change_taken_as_resolved": "0.65 eV"}}, "failed": {"barrier for electrons": "an error in a change of 1.63 eV, against a bar of 0.50 and 1.60 for predicting no change"}}, "known_limit": "Against 12 measured cases on GaN and SiC, ten of this method's conduction edges were within about 0.8 eV, as often high as low. MgO's was about 3 eV too low, and that of an oxide of Al and Ti 1.5 eV too high. So a change in the barrier for electrons between insulators was no better than predicting none. Where our DFT code holds a lanthanide's 4f shell in the core, it uses pslibrary's PAW files with an added f projector. That projector was set by agreement with VASP, so a repeat in VASP isn't wholly independent.", "caveats": ["The learned potential treated Sm as Y. DFT has Sm with its 4f shell in the core, so the edges leave out any 4f levels.", "By our own rule, a cell is partly crystallised if its cations' strongest Bragg peak is over half a perfect crystal's. Glassy ones have 0.15 to 0.4 of it, and some lie between.", "The hybrid's gaps of these glasses can miss those of real films by about 2 eV either way. Silica's is 9.9 eV against a measured 8.9 (Afanas'ev and Stesmans, 2000), and MgO's barriers on GaN are 2.3 eV for holes and 0.1 for electrons, against a measured 1.2 and 2.8 (Supardan and colleagues, 2019)."], "quench_ps": 13.8, "partly_crystallised": false, "strongest_bragg_peak_of_the_cations": 0.24, "barriers_ev": {"electrons": 0.766, "holes": 1.849}, "r2scan_gap_at_one_k_point_ev": 1.199, "largest_force_left_ev_angstrom": 0.395, "structure_from_learned_potential": {"lattice_angstrom": [[9.228, 5.328, 0.0], [-9.228, 5.328, 0.0], [0.0, 0.0, 45.484]], "sites_fractional": [["Si", 0.0032, 0.5018, 0.6032], ["Si", 0.1684, 0.8357, 0.6026], ["Si", 0.9971, 0.9988, 0.6027], ["Si", 0.1701, 0.3329, 0.6019], ["Si", 0.3337, 0.6674, 0.6026], ["Si", 0.3359, 0.1654, 0.6016], ["Si", 0.5015, 0.4986, 0.6028], ["Si", 0.6649, 0.8279, 0.6038], ["Si", 0.5022, 0.0028, 0.6032], ["Si", 0.6689, 0.3352, 0.6041], ["Si", 0.8374, 0.6669, 0.6047], ["Si", 0.8395, 0.174, 0.6032], ["C", 0.1682, 0.6688, 0.589], ["C", 0.3352, 0.9993, 0.5884], ["C", 0.167, 0.1649, 0.5887], ["C", 0.3352, 0.5013, 0.5889], ["C", 0.5011, 0.8339, 0.5895], ["C", 0.5014, 0.3332, 0.5888], ["C", 0.6697, 0.6653, 0.5896], ["C", 0.8309, 0.0001, 0.5899], ["C", 0.6695, 0.1684, 0.5896], ["C", 0.8361, 0.5012, 0.5897], ["C", 0.0011, 0.834, 0.5893], ["C", 0.0047, 0.3364, 0.5885], ["Si", 0.1668, 0.667, 0.5473], ["Si", 0.3336, 0.9997, 0.547], ["Si", 0.1665, 0.1662, 0.5472], ["Si", 0.3336, 0.5003, 0.5473], ["Si", 0.5003, 0.8336, 0.5476], ["Si", 0.5005, 0.3335, 0.5474], ["Si", 0.6675, 0.6664, 0.5477], ["Si", 0.8324, 0.9999, 0.5478], ["Si", 0.6671, 0.1669, 0.5477], ["Si", 0.8336, 0.5003, 0.5479], ["Si", 0.9999, 0.8332, 0.5475], ["Si", 0.0006, 0.3339, 0.5472], ["C", 0.1667, 0.5, 0.5334], ["C", 0.3333, 0.8333, 0.5334], ["C", 0.1667, 1.0, 0.5334], ["C", 0.3333, 0.3333, 0.5334], ["C", 0.5, 0.6667, 0.5334], ["C", 0.5, 0.1667, 0.5334], ["C", 0.6667, 0.5, 0.5334], ["C", 0.8333, 0.8333, 0.5334], ["C", 0.6667, 1.0, 0.5334], ["C", 0.8333, 0.3333, 0.5334], ["C", 0.0, 0.6667, 0.5334], ["C", 0.0, 0.1667, 0.5334], ["Si", 0.1667, 0.5, 0.4918], ["Si", 0.3333, 0.8333, 0.4918], ["Si", 0.1667, 1.0, 0.4918], ["Si", 0.3333, 0.3333, 0.4918], ["Si", 0.5, 0.6667, 0.4918], ["Si", 0.5, 0.1667, 0.4918], ["Si", 0.6667, 0.5, 0.4918], ["Si", 0.8333, 0.8333, 0.4918], ["Si", 0.6667, 1.0, 0.4918], ["Si", 0.8333, 0.3333, 0.4918], ["Si", 0.0, 0.6667, 0.4918], ["Si", 0.0, 0.1667, 0.4918], ["C", 0.1667, 0.6667, 0.4779], ["C", 0.3333, 0.0, 0.4779], ["C", 0.1667, 0.1667, 0.4779], ["C", 0.3333, 0.5, 0.4779], ["C", 0.5, 0.8333, 0.4779], ["C", 0.5, 0.3333, 0.4779], ["C", 0.6667, 0.6667, 0.4779], ["C", 0.8333, 0.0, 0.4779], ["C", 0.6667, 0.1667, 0.4779], ["C", 0.8333, 0.5, 0.4779], ["C", 0.0, 0.8333, 0.4779], ["C", 0.0, 0.3333, 0.4779], ["Si", 0.1667, 0.6667, 0.4364], ["Si", 0.3333, 0.0, 0.4364], ["Si", 0.1667, 0.1667, 0.4364], ["Si", 0.3333, 0.5, 0.4364], ["Si", 0.5, 0.8333, 0.4364], ["Si", 0.5, 0.3333, 0.4364], ["Si", 0.6667, 0.6667, 0.4364], ["Si", 0.8333, 0.0, 0.4364], ["Si", 0.6667, 0.1667, 0.4364], ["Si", 0.8333, 0.5, 0.4364], ["Si", 0.0, 0.8333, 0.4364], ["Si", 0.0, 0.3333, 0.4364], ["C", 1.0, 0.5, 0.4227], ["C", 0.1667, 0.8333, 0.4227], ["C", 0.0, 0.0, 0.4227], ["C", 0.1667, 0.3333, 0.4227], ["C", 0.3333, 0.6667, 0.4227], ["C", 0.3333, 0.1667, 0.4227], ["C", 0.5, 0.5, 0.4227], ["C", 0.6667, 0.8333, 0.4227], ["C", 0.5, 1.0, 0.4227], ["C", 0.6667, 0.3333, 0.4227], ["C", 0.8333, 0.6667, 0.4227], ["C", 0.8333, 0.1667, 0.4227], ["Si", 1.0, 0.5, 0.3811], ["Si", 0.1667, 0.8333, 0.3811], ["Si", 0.0, 0.0, 0.3811], ["Si", 0.1667, 0.3333, 0.3811], ["Si", 0.3333, 0.6667, 0.3811], ["Si", 0.3333, 0.1667, 0.3811], ["Si", 0.5, 0.5, 0.3811], ["Si", 0.6667, 0.8333, 0.3811], ["Si", 0.5, 1.0, 0.3811], ["Si", 0.6667, 0.3333, 0.3811], ["Si", 0.8333, 0.6667, 0.3811], ["Si", 0.8333, 0.1667, 0.3811], ["C", 0.1667, 0.6667, 0.3672], ["C", 0.3333, 0.0, 0.3672], ["C", 0.1667, 0.1667, 0.3672], ["C", 0.3333, 0.5, 0.3672], ["C", 0.5, 0.8333, 0.3672], ["C", 0.5, 0.3333, 0.3672], ["C", 0.6667, 0.6667, 0.3672], ["C", 0.8333, 0.0, 0.3672], ["C", 0.6667, 0.1667, 0.3672], ["C", 0.8333, 0.5, 0.3672], ["C", 0.0, 0.8333, 0.3672], ["C", 0.0, 0.3333, 0.3672], ["H", 0.1667, 0.6667, 0.3437], ["H", 0.3333, 0.0, 0.3437], ["H", 0.1667, 0.1667, 0.3437], ["H", 0.3333, 0.5, 0.3437], ["H", 0.5, 0.8333, 0.3437], ["H", 0.5, 0.3333, 0.3437], ["H", 0.6667, 0.6667, 0.3437], ["H", 0.8333, 0.0, 0.3437], ["H", 0.6667, 0.1667, 0.3437], ["H", 0.8333, 0.5, 0.3437], ["H", 0.0, 0.8333, 0.3437], ["H", 0.0, 0.3333, 0.3437], ["Si", 0.0047, 0.5097, 0.9994], ["Si", 0.1593, 0.8389, 0.0003], ["Si", 0.9967, 0.0033, 0.0003], ["Si", 0.1677, 0.3382, 0.9995], ["Si", 0.333, 0.6718, 0.9997], ["Si", 0.3321, 0.1711, 0.0077], ["Si", 0.4985, 0.5075, 0.9997], ["Si", 0.6663, 0.8422, 0.9988], ["Si", 0.4979, 0.0019, 0.9998], ["Si", 0.6701, 0.3422, 0.9978], ["Si", 0.8322, 0.6717, 0.9999], ["Si", 0.8311, 0.1721, 0.999], ["C", 0.1685, 0.6756, 0.0138], ["C", 0.3314, 0.0028, 0.0137], ["C", 0.1648, 0.1695, 0.0142], ["C", 0.333, 0.505, 0.0139], ["C", 0.4991, 0.8373, 0.014], ["C", 0.5011, 0.3394, 0.0127], ["C", 0.6656, 0.6724, 0.013], ["C", 0.8326, 0.0064, 0.0136], ["C", 0.6638, 0.1722, 0.0128], ["C", 0.834, 0.5052, 0.0133], ["C", 0.9957, 0.837, 0.0146], ["C", 0.9999, 0.338, 0.0129], ["Si", 0.1668, 0.6679, 0.0552], ["Si", 0.333, 0.9995, 0.0561], ["Si", 0.1656, 0.167, 0.0562], ["Si", 0.3334, 0.5016, 0.0552], ["Si", 0.5002, 0.8338, 0.0552], ["Si", 0.5012, 0.335, 0.0558], ["Si", 0.6665, 0.6683, 0.0549], ["Si", 0.8327, 0.0009, 0.0551], ["Si", 0.6668, 0.1679, 0.0547], ["Si", 0.8337, 0.5006, 0.0549], ["Si", 0.9985, 0.833, 0.0556], ["Si", 0.9998, 0.3342, 0.0547], ["C", 0.1667, 0.5, 0.0691], ["C", 0.3333, 0.8333, 0.0691], ["C", 0.1667, 1.0, 0.0691], ["C", 0.3333, 0.3333, 0.0691], ["C", 0.5, 0.6667, 0.0691], ["C", 0.5, 0.1667, 0.0691], ["C", 0.6667, 0.5, 0.0691], ["C", 0.8333, 0.8333, 0.0691], ["C", 0.6667, 1.0, 0.0691], ["C", 0.8333, 0.3333, 0.0691], ["C", 0.0, 0.6667, 0.0691], ["C", 0.0, 0.1667, 0.0691], ["Si", 0.1667, 0.5, 0.1107], ["Si", 0.3333, 0.8333, 0.1107], ["Si", 0.1667, 1.0, 0.1107], ["Si", 0.3333, 0.3333, 0.1107], ["Si", 0.5, 0.6667, 0.1107], ["Si", 0.5, 0.1667, 0.1107], ["Si", 0.6667, 0.5, 0.1107], ["Si", 0.8333, 0.8333, 0.1107], ["Si", 0.6667, 1.0, 0.1107], ["Si", 0.8333, 0.3333, 0.1107], ["Si", 0.0, 0.6667, 0.1107], ["Si", 0.0, 0.1667, 0.1107], ["C", 0.1667, 0.6667, 0.1246], ["C", 0.3333, 0.0, 0.1246], ["C", 0.1667, 0.1667, 0.1246], ["C", 0.3333, 0.5, 0.1246], ["C", 0.5, 0.8333, 0.1246], ["C", 0.5, 0.3333, 0.1246], ["C", 0.6667, 0.6667, 0.1246], ["C", 0.8333, 0.0, 0.1246], ["C", 0.6667, 0.1667, 0.1246], ["C", 0.8333, 0.5, 0.1246], ["C", 0.0, 0.8333, 0.1246], ["C", 0.0, 0.3333, 0.1246], ["Si", 0.1667, 0.6667, 0.1661], ["Si", 0.3333, 0.0, 0.1661], ["Si", 0.1667, 0.1667, 0.1661], ["Si", 0.3333, 0.5, 0.1661], ["Si", 0.5, 0.8333, 0.1661], ["Si", 0.5, 0.3333, 0.1661], ["Si", 0.6667, 0.6667, 0.1661], ["Si", 0.8333, 0.0, 0.1661], ["Si", 0.6667, 0.1667, 0.1661], ["Si", 0.8333, 0.5, 0.1661], ["Si", 0.0, 0.8333, 0.1661], ["Si", 0.0, 0.3333, 0.1661], ["C", 1.0, 0.5, 0.1798], ["C", 0.1667, 0.8333, 0.1798], ["C", 0.0, 0.0, 0.1798], ["C", 0.1667, 0.3333, 0.1798], ["C", 0.3333, 0.6667, 0.1798], ["C", 0.3333, 0.1667, 0.1798], ["C", 0.5, 0.5, 0.1798], ["C", 0.6667, 0.8333, 0.1798], ["C", 0.5, 1.0, 0.1798], ["C", 0.6667, 0.3333, 0.1798], ["C", 0.8333, 0.6667, 0.1798], ["C", 0.8333, 0.1667, 0.1798], ["Si", 1.0, 0.5, 0.2214], ["Si", 0.1667, 0.8333, 0.2214], ["Si", 0.0, 0.0, 0.2214], ["Si", 0.1667, 0.3333, 0.2214], ["Si", 0.3333, 0.6667, 0.2214], ["Si", 0.3333, 0.1667, 0.2214], ["Si", 0.5, 0.5, 0.2214], ["Si", 0.6667, 0.8333, 0.2214], ["Si", 0.5, 1.0, 0.2214], ["Si", 0.6667, 0.3333, 0.2214], ["Si", 0.8333, 0.6667, 0.2214], ["Si", 0.8333, 0.1667, 0.2214], ["C", 0.1667, 0.6667, 0.2353], ["C", 0.3333, 0.0, 0.2353], ["C", 0.1667, 0.1667, 0.2353], ["C", 0.3333, 0.5, 0.2353], ["C", 0.5, 0.8333, 0.2353], ["C", 0.5, 0.3333, 0.2353], ["C", 0.6667, 0.6667, 0.2353], ["C", 0.8333, 0.0, 0.2353], ["C", 0.6667, 0.1667, 0.2353], ["C", 0.8333, 0.5, 0.2353], ["C", 0.0, 0.8333, 0.2353], ["C", 0.0, 0.3333, 0.2353], ["H", 0.1667, 0.6667, 0.2588], ["H", 0.3333, 0.0, 0.2588], ["H", 0.1667, 0.1667, 0.2588], ["H", 0.3333, 0.5, 0.2588], ["H", 0.5, 0.8333, 0.2588], ["H", 0.5, 0.3333, 0.2588], ["H", 0.6667, 0.6667, 0.2588], ["H", 0.8333, 0.0, 0.2588], ["H", 0.6667, 0.1667, 0.2588], ["H", 0.8333, 0.5, 0.2588], ["H", 0.0, 0.8333, 0.2588], ["H", 0.0, 0.3333, 0.2588], ["Zr", 0.1595, 0.7405, 0.8133], ["Zr", 0.5317, 0.3675, 0.7944], ["O", 0.6636, 0.3331, 0.6392], ["O", 0.7883, 0.7212, 0.9102], ["O", 0.6663, 0.8623, 0.9633], ["O", 0.75, 0.4923, 0.7766], ["O", 0.0744, 0.642, 0.7734], ["O", 0.3346, 0.6722, 0.6393], ["O", 0.9993, 0.0028, 0.9649], ["O", 0.1444, 0.1342, 0.7424], ["O", 0.8751, 0.9222, 0.8331], ["Sm", 0.5128, 0.5178, 0.8525], ["O", 0.9549, 0.9997, 0.9012], ["Zr", 0.9597, 0.9552, 0.7271], ["O", 0.7407, 0.4388, 0.9046], ["O", 0.45, 0.9559, 0.9076], ["Sm", 0.695, 0.2475, 0.8618], ["O", 0.5245, 0.0324, 0.8454], ["O", 0.9322, 0.8807, 0.7677], ["O", 0.4798, 0.3991, 0.7543], ["O", 0.1818, 0.3334, 0.9648], ["O", 0.2165, 0.7295, 0.8568], ["Zr", 0.8407, 0.0706, 0.8147], ["O", 0.2648, 0.4932, 0.7681], ["O", 0.936, 0.3553, 0.7595], ["O", 0.3287, 0.3088, 0.8111], ["O", 0.7054, 0.1322, 0.6934], ["Sm", 0.1792, 0.0812, 0.787], ["O", 0.5059, 0.8129, 0.6847], ["O", 0.3311, 0.6691, 0.9636], ["Sm", 0.5243, 0.2092, 0.6734], ["O", 0.1484, 0.854, 0.9647], ["O", 0.7683, 0.9438, 0.7181], ["O", 0.7741, 0.1713, 0.9073], ["O", 0.0921, 0.3777, 0.9106], ["O", 0.1744, 0.3257, 0.6386], ["O", 0.155, 0.7218, 0.6933], ["O", 0.973, 0.4282, 0.704], ["O", 0.8103, 0.0947, 0.858], ["Zr", 0.3394, 0.841, 0.6672], ["Sm", 0.4683, 0.7033, 0.7896], ["O", 0.9905, 0.9997, 0.6389], ["O", 0.1127, 0.2992, 0.856], ["Zr", 0.0015, 0.7574, 0.6739], ["O", 0.1732, 0.8368, 0.6395], ["Sm", 0.9102, 0.6239, 0.8754], ["O", 0.5249, 0.5661, 0.7057], ["O", 0.6569, 0.8137, 0.6399], ["O", 0.7554, 0.2295, 0.8125], ["O", 0.3078, 0.6484, 0.8994], ["Sm", 0.6852, 0.5489, 0.7304], ["Zr", 0.6531, 0.5254, 0.931], ["O", 0.4145, 0.7707, 0.7459], ["Zr", 0.7626, 0.8488, 0.8736], ["Zr", 0.5397, 0.0464, 0.7978], ["O", 0.069, 0.7718, 0.9096], ["Sm", 0.3061, 0.3619, 0.7259], ["O", 0.3751, 0.8384, 0.8033], ["O", 0.0354, 0.1783, 0.7968], ["O", 0.9401, 0.4324, 0.8745], ["O", 0.0745, 0.4838, 0.8203], ["Zr", 0.7875, 0.2786, 0.7251], ["O", 0.8124, 0.1724, 0.9631], ["O", 0.3325, 0.156, 0.6377], ["Sm", 0.3162, 0.4931, 0.9333], ["O", 0.4873, 0.4858, 0.9038], ["Zr", 0.5574, 0.9391, 0.7227], ["O", 0.8794, 0.7325, 0.7103], ["Zr", 0.9729, 0.1894, 0.8883], ["O", 0.419, 0.9907, 0.6994], ["O", 0.0167, 0.5024, 0.6391], ["O", 0.5883, 0.5923, 0.8036], ["O", 0.5686, 0.7713, 0.8509], ["O", 0.0881, 0.9621, 0.6896], ["Sm", 0.8758, 0.3729, 0.9325], ["O", 0.4951, 0.5, 0.6386], ["O", 0.8622, 0.1951, 0.6393], ["O", 0.0172, 0.5249, 0.9641], ["O", 0.5993, 0.3672, 0.8388], ["O", 0.9332, 0.6137, 0.8261], ["Zr", 0.9701, 0.8539, 0.9345], ["O", 0.6789, 0.3667, 0.9618], ["Zr", 0.048, 0.3777, 0.668], ["Zr", 0.6391, 0.9978, 0.9346], ["O", 0.7481, 0.6672, 0.8562], ["O", 0.66, 0.9334, 0.7933], ["O", 0.3462, 0.2524, 0.6907], ["O", 0.482, 0.9875, 0.9641], ["O", 0.1155, 0.8943, 0.8136], ["Zr", 0.8996, 0.4453, 0.7934], ["O", 0.6298, 0.1094, 0.7532], ["O", 0.4241, 0.1415, 0.789], ["O", 0.8575, 0.6769, 0.6407], ["O", 0.8306, 0.6791, 0.9634], ["O", 0.0195, 0.1828, 0.6874], ["Zr", 0.157, 0.5099, 0.8672], ["O", 0.6234, 0.8642, 0.9021], ["O", 0.3292, 0.5484, 0.8352], ["O", 0.25, 0.495, 0.6918], ["Sm", 0.266, 0.7948, 0.933], ["Zr", 0.4468, 0.8445, 0.8704], ["Zr", 0.1895, 0.3849, 0.8065], ["O", 0.6733, 0.3639, 0.7109], ["Sm", 0.1621, 0.5928, 0.734], ["O", 0.4904, 0.0047, 0.6396], ["Zr", 0.1734, 0.1501, 0.6648], ["Sm", 0.838, 0.7333, 0.8064], ["O", 0.5017, 0.5074, 0.9636], ["Zr", 0.461, 0.6123, 0.6691], ["Sm", 0.7881, 0.0069, 0.6677]]}, "structure_after_r2scan": {"lattice_angstrom": [[9.228, 5.328, 0.0], [-9.228, 5.328, 0.0], [0.0, 0.0, 45.484]], "sites_fractional": [["Si", 0.0008, 0.5004, 0.6034], ["Si", 0.1677, 0.8327, 0.6022], ["Si", 0.9959, 0.9972, 0.6001], ["Si", 0.1698, 0.3298, 0.6019], ["Si", 0.3327, 0.6632, 0.602], ["Si", 0.3349, 0.1637, 0.6008], ["Si", 0.5011, 0.4965, 0.6022], ["Si", 0.6632, 0.8256, 0.6021], ["Si", 0.5004, 0.9988, 0.6025], ["Si", 0.6681, 0.333, 0.6035], ["Si", 0.8344, 0.6646, 0.6024], ["Si", 0.8375, 0.1696, 0.603], ["C", 0.1668, 0.6656, 0.589], ["C", 0.3342, 0.9973, 0.5881], ["C", 0.1669, 0.1638, 0.5878], ["C", 0.3343, 0.498, 0.5886], ["C", 0.4988, 0.8311, 0.5888], ["C", 0.5011, 0.3313, 0.5884], ["C", 0.6676, 0.6627, 0.5883], ["C", 0.8293, 0.9984, 0.5885], ["C", 0.6684, 0.1656, 0.5895], ["C", 0.8348, 0.4985, 0.589], ["C", 0.001, 0.8321, 0.5884], ["C", 0.0036, 0.3347, 0.5892], ["Si", 0.1664, 0.6663, 0.5473], ["Si", 0.3334, 0.9992, 0.547], ["Si", 0.1668, 0.1664, 0.5467], ["Si", 0.3334, 0.4996, 0.5472], ["Si", 0.4996, 0.8331, 0.5473], ["Si", 0.5005, 0.3332, 0.5472], ["Si", 0.6668, 0.6656, 0.5472], ["Si", 0.8319, 0.9998, 0.5472], ["Si", 0.6669, 0.1662, 0.5477], ["Si", 0.8334, 0.4995, 0.5475], ["Si", 0.0003, 0.8328, 0.5471], ["Si", 0.0005, 0.3338, 0.5474], ["C", 0.1667, 0.5, 0.5334], ["C", 0.3333, 0.8333, 0.5334], ["C", 0.1667, 1.0, 0.5334], ["C", 0.3333, 0.3333, 0.5334], ["C", 0.5, 0.6667, 0.5334], ["C", 0.5, 0.1667, 0.5334], ["C", 0.6667, 0.5, 0.5334], ["C", 0.8333, 0.8333, 0.5334], ["C", 0.6667, 1.0, 0.5334], ["C", 0.8333, 0.3333, 0.5334], ["C", 0.0, 0.6667, 0.5334], ["C", 0.0, 0.1667, 0.5334], ["Si", 0.1667, 0.5, 0.4918], ["Si", 0.3333, 0.8333, 0.4918], ["Si", 0.1667, 1.0, 0.4918], ["Si", 0.3333, 0.3333, 0.4918], ["Si", 0.5, 0.6667, 0.4918], ["Si", 0.5, 0.1667, 0.4918], ["Si", 0.6667, 0.5, 0.4918], ["Si", 0.8333, 0.8333, 0.4918], ["Si", 0.6667, 1.0, 0.4918], ["Si", 0.8333, 0.3333, 0.4918], ["Si", 0.0, 0.6667, 0.4918], ["Si", 0.0, 0.1667, 0.4918], ["C", 0.1667, 0.6667, 0.4779], ["C", 0.3333, 0.0, 0.4779], ["C", 0.1667, 0.1667, 0.4779], ["C", 0.3333, 0.5, 0.4779], ["C", 0.5, 0.8333, 0.4779], ["C", 0.5, 0.3333, 0.4779], ["C", 0.6667, 0.6667, 0.4779], ["C", 0.8333, 0.0, 0.4779], ["C", 0.6667, 0.1667, 0.4779], ["C", 0.8333, 0.5, 0.4779], ["C", 0.0, 0.8333, 0.4779], ["C", 0.0, 0.3333, 0.4779], ["Si", 0.1667, 0.6667, 0.4364], ["Si", 0.3333, 0.0, 0.4364], ["Si", 0.1667, 0.1667, 0.4364], ["Si", 0.3333, 0.5, 0.4364], ["Si", 0.5, 0.8333, 0.4364], ["Si", 0.5, 0.3333, 0.4364], ["Si", 0.6667, 0.6667, 0.4364], ["Si", 0.8333, 0.0, 0.4364], ["Si", 0.6667, 0.1667, 0.4364], ["Si", 0.8333, 0.5, 0.4364], ["Si", 0.0, 0.8333, 0.4364], ["Si", 0.0, 0.3333, 0.4364], ["C", 1.0, 0.5, 0.4227], ["C", 0.1667, 0.8333, 0.4227], ["C", 0.0, 0.0, 0.4227], ["C", 0.1667, 0.3333, 0.4227], ["C", 0.3333, 0.6667, 0.4227], ["C", 0.3333, 0.1667, 0.4227], ["C", 0.5, 0.5, 0.4227], ["C", 0.6667, 0.8333, 0.4227], ["C", 0.5, 1.0, 0.4227], ["C", 0.6667, 0.3333, 0.4227], ["C", 0.8333, 0.6667, 0.4227], ["C", 0.8333, 0.1667, 0.4227], ["Si", 1.0, 0.5, 0.3811], ["Si", 0.1667, 0.8333, 0.3811], ["Si", 0.0, 0.0, 0.3811], ["Si", 0.1667, 0.3333, 0.3811], ["Si", 0.3333, 0.6667, 0.3811], ["Si", 0.3333, 0.1667, 0.3811], ["Si", 0.5, 0.5, 0.3811], ["Si", 0.6667, 0.8333, 0.3811], ["Si", 0.5, 1.0, 0.3811], ["Si", 0.6667, 0.3333, 0.3811], ["Si", 0.8333, 0.6667, 0.3811], ["Si", 0.8333, 0.1667, 0.3811], ["C", 0.1667, 0.6667, 0.3672], ["C", 0.3333, 0.0, 0.3672], ["C", 0.1667, 0.1667, 0.3672], ["C", 0.3333, 0.5, 0.3672], ["C", 0.5, 0.8333, 0.3672], ["C", 0.5, 0.3333, 0.3672], ["C", 0.6667, 0.6667, 0.3672], ["C", 0.8333, 0.0, 0.3672], ["C", 0.6667, 0.1667, 0.3672], ["C", 0.8333, 0.5, 0.3672], ["C", 0.0, 0.8333, 0.3672], ["C", 0.0, 0.3333, 0.3672], ["H", 0.1667, 0.6667, 0.3437], ["H", 0.3333, 0.0, 0.3437], ["H", 0.1667, 0.1667, 0.3437], ["H", 0.3333, 0.5, 0.3437], ["H", 0.5, 0.8333, 0.3437], ["H", 0.5, 0.3333, 0.3437], ["H", 0.6667, 0.6667, 0.3437], ["H", 0.8333, 0.0, 0.3437], ["H", 0.6667, 0.1667, 0.3437], ["H", 0.8333, 0.5, 0.3437], ["H", 0.0, 0.8333, 0.3437], ["H", 0.0, 0.3333, 0.3437], ["Si", 0.0057, 0.5079, 0.9996], ["Si", 0.1591, 0.8363, 0.0006], ["Si", 0.9961, 0.9993, 0.9999], ["Si", 0.1643, 0.3338, 0.9995], ["Si", 0.3343, 0.6682, 0.0], ["Si", 0.3323, 0.1683, 0.0076], ["Si", 0.4993, 0.5027, 0.0004], ["Si", 0.6666, 0.8368, 0.9996], ["Si", 0.4984, 0.9985, 0.9998], ["Si", 0.6704, 0.3368, 0.9986], ["Si", 0.8313, 0.6667, 0.0006], ["Si", 0.8296, 0.1663, 0.9997], ["C", 0.1697, 0.6734, 0.0139], ["C", 0.3319, 0.0005, 0.0137], ["C", 0.1644, 0.1664, 0.014], ["C", 0.3322, 0.5003, 0.0138], ["C", 0.4997, 0.8344, 0.0141], ["C", 0.5016, 0.3354, 0.0133], ["C", 0.6655, 0.6684, 0.0136], ["C", 0.8329, 0.0024, 0.0139], ["C", 0.6633, 0.1677, 0.0133], ["C", 0.8345, 0.5017, 0.0136], ["C", 0.9951, 0.8336, 0.0148], ["C", 0.9981, 0.335, 0.0131], ["Si", 0.1669, 0.6676, 0.0552], ["Si", 0.3332, 0.9993, 0.0561], ["Si", 0.1655, 0.1664, 0.0561], ["Si", 0.3331, 0.5006, 0.0552], ["Si", 0.5004, 0.8334, 0.0552], ["Si", 0.501, 0.334, 0.056], ["Si", 0.6664, 0.6676, 0.0551], ["Si", 0.833, 0.0001, 0.0551], ["Si", 0.6665, 0.1669, 0.0549], ["Si", 0.8339, 0.5, 0.055], ["Si", 0.9983, 0.8325, 0.0556], ["Si", 0.9994, 0.3338, 0.0548], ["C", 0.1667, 0.5, 0.0691], ["C", 0.3333, 0.8333, 0.0691], ["C", 0.1667, 1.0, 0.0691], ["C", 0.3333, 0.3333, 0.0691], ["C", 0.5, 0.6667, 0.0691], ["C", 0.5, 0.1667, 0.0691], ["C", 0.6667, 0.5, 0.0691], ["C", 0.8333, 0.8333, 0.0691], ["C", 0.6667, 1.0, 0.0691], ["C", 0.8333, 0.3333, 0.0691], ["C", 0.0, 0.6667, 0.0691], ["C", 0.0, 0.1667, 0.0691], ["Si", 0.1667, 0.5, 0.1107], ["Si", 0.3333, 0.8333, 0.1107], ["Si", 0.1667, 1.0, 0.1107], ["Si", 0.3333, 0.3333, 0.1107], ["Si", 0.5, 0.6667, 0.1107], ["Si", 0.5, 0.1667, 0.1107], ["Si", 0.6667, 0.5, 0.1107], ["Si", 0.8333, 0.8333, 0.1107], ["Si", 0.6667, 1.0, 0.1107], ["Si", 0.8333, 0.3333, 0.1107], ["Si", 0.0, 0.6667, 0.1107], ["Si", 0.0, 0.1667, 0.1107], ["C", 0.1667, 0.6667, 0.1246], ["C", 0.3333, 0.0, 0.1246], ["C", 0.1667, 0.1667, 0.1246], ["C", 0.3333, 0.5, 0.1246], ["C", 0.5, 0.8333, 0.1246], ["C", 0.5, 0.3333, 0.1246], ["C", 0.6667, 0.6667, 0.1246], ["C", 0.8333, 0.0, 0.1246], ["C", 0.6667, 0.1667, 0.1246], ["C", 0.8333, 0.5, 0.1246], ["C", 0.0, 0.8333, 0.1246], ["C", 0.0, 0.3333, 0.1246], ["Si", 0.1667, 0.6667, 0.1661], ["Si", 0.3333, 0.0, 0.1661], ["Si", 0.1667, 0.1667, 0.1661], ["Si", 0.3333, 0.5, 0.1661], ["Si", 0.5, 0.8333, 0.1661], ["Si", 0.5, 0.3333, 0.1661], ["Si", 0.6667, 0.6667, 0.1661], ["Si", 0.8333, 0.0, 0.1661], ["Si", 0.6667, 0.1667, 0.1661], ["Si", 0.8333, 0.5, 0.1661], ["Si", 0.0, 0.8333, 0.1661], ["Si", 0.0, 0.3333, 0.1661], ["C", 1.0, 0.5, 0.1798], ["C", 0.1667, 0.8333, 0.1798], ["C", 0.0, 0.0, 0.1798], ["C", 0.1667, 0.3333, 0.1798], ["C", 0.3333, 0.6667, 0.1798], ["C", 0.3333, 0.1667, 0.1798], ["C", 0.5, 0.5, 0.1798], ["C", 0.6667, 0.8333, 0.1798], ["C", 0.5, 1.0, 0.1798], ["C", 0.6667, 0.3333, 0.1798], ["C", 0.8333, 0.6667, 0.1798], ["C", 0.8333, 0.1667, 0.1798], ["Si", 1.0, 0.5, 0.2214], ["Si", 0.1667, 0.8333, 0.2214], ["Si", 0.0, 0.0, 0.2214], ["Si", 0.1667, 0.3333, 0.2214], ["Si", 0.3333, 0.6667, 0.2214], ["Si", 0.3333, 0.1667, 0.2214], ["Si", 0.5, 0.5, 0.2214], ["Si", 0.6667, 0.8333, 0.2214], ["Si", 0.5, 1.0, 0.2214], ["Si", 0.6667, 0.3333, 0.2214], ["Si", 0.8333, 0.6667, 0.2214], ["Si", 0.8333, 0.1667, 0.2214], ["C", 0.1667, 0.6667, 0.2353], ["C", 0.3333, 0.0, 0.2353], ["C", 0.1667, 0.1667, 0.2353], ["C", 0.3333, 0.5, 0.2353], ["C", 0.5, 0.8333, 0.2353], ["C", 0.5, 0.3333, 0.2353], ["C", 0.6667, 0.6667, 0.2353], ["C", 0.8333, 0.0, 0.2353], ["C", 0.6667, 0.1667, 0.2353], ["C", 0.8333, 0.5, 0.2353], ["C", 0.0, 0.8333, 0.2353], ["C", 0.0, 0.3333, 0.2353], ["H", 0.1667, 0.6667, 0.2588], ["H", 0.3333, 0.0, 0.2588], ["H", 0.1667, 0.1667, 0.2588], ["H", 0.3333, 0.5, 0.2588], ["H", 0.5, 0.8333, 0.2588], ["H", 0.5, 0.3333, 0.2588], ["H", 0.6667, 0.6667, 0.2588], ["H", 0.8333, 0.0, 0.2588], ["H", 0.6667, 0.1667, 0.2588], ["H", 0.8333, 0.5, 0.2588], ["H", 0.0, 0.8333, 0.2588], ["H", 0.0, 0.3333, 0.2588], ["Zr", 0.1543, 0.7069, 0.8119], ["Zr", 0.531, 0.3301, 0.7949], ["O", 0.6676, 0.3317, 0.6387], ["O", 0.7854, 0.6967, 0.9108], ["O", 0.6667, 0.848, 0.9639], ["O", 0.7328, 0.4202, 0.7749], ["O", 0.0632, 0.6114, 0.773], ["O", 0.3305, 0.6586, 0.6386], ["O", 0.9953, 0.9943, 0.9644], ["O", 0.1117, 0.048, 0.7415], ["O", 0.8865, 0.8985, 0.8367], ["Sm", 0.505, 0.4705, 0.8548], ["O", 0.9513, 0.9704, 0.9014], ["Zr", 0.9313, 0.8775, 0.7248], ["O", 0.7415, 0.4156, 0.9056], ["O", 0.4614, 0.9498, 0.906], ["Sm", 0.6829, 0.2073, 0.8649], ["O", 0.5139, 0.9924, 0.8448], ["O", 0.832, 0.7463, 0.7591], ["O", 0.4404, 0.3322, 0.7569], ["O", 0.164, 0.3242, 0.9646], ["O", 0.2048, 0.6967, 0.8561], ["Zr", 0.8581, 0.0523, 0.8185], ["O", 0.2588, 0.458, 0.7693], ["O", 0.9446, 0.3277, 0.7594], ["O", 0.3258, 0.2727, 0.8141], ["O", 0.7117, 0.1105, 0.6953], ["Sm", 0.2044, 0.0594, 0.7852], ["O", 0.499, 0.7834, 0.6842], ["O", 0.3368, 0.6644, 0.9641], ["Sm", 0.5246, 0.1949, 0.6733], ["O", 0.1477, 0.8531, 0.9652], ["O", 0.7602, 0.9003, 0.7161], ["O", 0.7821, 0.1446, 0.9086], ["O", 0.1059, 0.3485, 0.9059], ["O", 0.1731, 0.3183, 0.6384], ["O", 0.1617, 0.7038, 0.6919], ["O", 0.9596, 0.4076, 0.7026], ["O", 0.7852, 0.0392, 0.8612], ["Zr", 0.341, 0.8266, 0.6662], ["Sm", 0.4676, 0.6662, 0.7885], ["O", 0.9866, 0.0011, 0.6357], ["O", 0.0609, 0.2414, 0.8493], ["Zr", 0.9879, 0.7007, 0.6699], ["O", 0.172, 0.8282, 0.6391], ["Sm", 0.9155, 0.6044, 0.8758], ["O", 0.4939, 0.5118, 0.7055], ["O", 0.6534, 0.8087, 0.6374], ["O", 0.7652, 0.196, 0.8146], ["O", 0.2972, 0.6308, 0.8994], ["Sm", 0.6698, 0.5239, 0.7334], ["Zr", 0.6559, 0.5034, 0.933], ["O", 0.4207, 0.7424, 0.745], ["Zr", 0.7516, 0.8165, 0.8749], ["Zr", 0.5508, 0.0098, 0.7986], ["O", 0.0709, 0.7649, 0.91], ["Sm", 0.2696, 0.3096, 0.7252], ["O", 0.3715, 0.8043, 0.802], ["O", 0.0393, 0.1394, 0.794], ["O", 0.935, 0.4007, 0.8743], ["O", 0.0839, 0.464, 0.8189], ["Zr", 0.7831, 0.2562, 0.727], ["O", 0.8085, 0.1582, 0.9639], ["O", 0.3297, 0.1531, 0.6368], ["Sm", 0.3207, 0.4818, 0.9335], ["O", 0.4868, 0.4521, 0.9059], ["Zr", 0.5604, 0.9142, 0.7216], ["O", 0.8679, 0.6665, 0.7061], ["Zr", 0.9653, 0.1537, 0.8876], ["O", 0.4227, 0.967, 0.7], ["O", 0.0085, 0.5039, 0.6401], ["O", 0.5824, 0.5468, 0.8033], ["O", 0.5576, 0.7332, 0.8518], ["O", 0.0371, 0.9103, 0.6836], ["Sm", 0.889, 0.3579, 0.9329], ["O", 0.4939, 0.4921, 0.6381], ["O", 0.8594, 0.1863, 0.6394], ["O", 0.0233, 0.527, 0.9642], ["O", 0.5959, 0.3284, 0.8396], ["O", 0.9273, 0.5777, 0.8252], ["Zr", 0.9663, 0.8384, 0.9355], ["O", 0.6792, 0.3538, 0.9627], ["Zr", 0.0339, 0.3566, 0.6667], ["Zr", 0.639, 0.9787, 0.9354], ["O", 0.7409, 0.6363, 0.8566], ["O", 0.6766, 0.9047, 0.797], ["O", 0.3236, 0.1973, 0.6923], ["O", 0.4846, 0.9831, 0.9638], ["O", 0.0973, 0.8533, 0.8082], ["Zr", 0.8981, 0.4093, 0.7937], ["O", 0.6352, 0.074, 0.7545], ["O", 0.4375, 0.1078, 0.791], ["O", 0.8496, 0.6702, 0.6381], ["O", 0.8279, 0.6667, 0.9641], ["O", 0.0334, 0.1773, 0.6874], ["Zr", 0.1508, 0.4807, 0.8661], ["O", 0.6113, 0.8307, 0.904], ["O", 0.3155, 0.4965, 0.8391], ["O", 0.2351, 0.4699, 0.6914], ["Sm", 0.2698, 0.7917, 0.9337], ["Zr", 0.4434, 0.814, 0.8714], ["Zr", 0.1832, 0.3444, 0.8071], ["O", 0.6612, 0.3322, 0.7131], ["Sm", 0.159, 0.5693, 0.7326], ["O", 0.4874, 0.9947, 0.639], ["Zr", 0.1601, 0.1171, 0.6637], ["Sm", 0.8316, 0.7065, 0.8072], ["O", 0.5048, 0.496, 0.9645], ["Zr", 0.4386, 0.5786, 0.67], ["Sm", 0.7962, 0.9817, 0.6671]]}, "definitions": "The barrier for holes is the channel's valence edge less the insulator's, and that for electrons is the insulator's conduction edge less the channel's. By our own rule, the glass's valence edge passes over one filled level for every 20 anions, which in oxides usually puts it 0.2 to 0.7 eV under the highest, and with nitrogen can put it further. Its conduction edge passes over up to as many empty levels that are spread over fewer than ten atoms.", "run_times": ["r²SCAN and HSE06 on the channel's crystal in our DFT code (8 atoms): 8 s on 16 vCPUs (Intel Xeon).", "melt, quench and vibrations of the glass with PET-MAD, 6 runs (98 atoms): 1,006 to 2,335 s each on 4 vCPUs (AMD EPYC, Intel Xeon).", "r²SCAN relaxation of the glass in our DFT code, 6 runs (98 atoms): 217 to 814 s each on 16 vCPUs (Intel Xeon).", "levels of the glass in our DFT code, once with HSE06 and twice with dielectric-dependent PBE0, 6 runs (98 atoms): 356 to 635 s each on 16 vCPUs (Intel Xeon).", "melt and quench of the insulator on the channel with PET-MAD, 10 runs (278 atoms): 809 to 1,934 s each on 16 vCPUs (AMD EPYC, Intel Xeon).", "r²SCAN relaxation of the stack in our DFT code, 10 runs (374 atoms): 261 to 964 s each on 16 vCPUs (Intel Xeon)."]}